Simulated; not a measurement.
{"formula": "Bi5Al3Cl12", "space_group": "R-3c", "property": "electric field gradients and quadrupole couplings", "method": {"name": "r²SCAN+rVV10", "program": "dft", "known_error": "In our tests on 74 crystals, 83 quadrupole couplings of various elements lay typically 10% from the measured ones, and within 25% four times in five, though small ones can be far off."}, "notes": ["The gradients are for atoms at rest. Vzz is the tensor's principal value of largest size. A coupling is the size of eQVzz/h, for the isotope's tabulated quadrupole moment Q (Stone, IAEA, INDC(NDS)-0833, 2021, and for Bi arXiv:2503.19488). A site's number counts its element's sites in the structure's order. The gradients are calculated with harder PAW data than usual, which can change the gradients at elements other than Bi by about a tenth.", "Spin–orbit coupling is left out, which can move the gradients at and beside Bi. In our tests it moved some heavy elements' by next to nothing, and Bi's in Bi₂Se₃ by over half.", "The remaining notes are on the crystal's structure and ground state.", "Without spin–orbit coupling, the gap in r²SCAN+rVV10 of a compound of Pb, Bi or Po can be far wider than the real one, as it is in PbTe and Bi₂Te₃.", "With spin–orbit coupling a gap in r²SCAN+rVV10 is usually too narrow, so it needn't be nearer the real one than the gap without."], "caution": "The crystal's structure or ground state is in some doubt; see the notes after the results.", "values": {"sites": {"Bi1": {"Vzz_1e21_V_per_m2": -27.3, "asymmetry": 0.0, "Vzz_axis": "along c", "isotope": "209Bi", "quadrupole_coupling_size_MHz": 278, "highest_NQR_line_MHz": 46.4}, "Bi2": {"Vzz_1e21_V_per_m2": -54.8, "asymmetry": 0.43, "Vzz_axis": "along c", "isotope": "209Bi", "quadrupole_coupling_size_MHz": 560, "highest_NQR_line_MHz": 91.9}, "Al": {"Vzz_1e21_V_per_m2": 0.73, "asymmetry": 0.66, "isotope": "27Al", "quadrupole_coupling_size_MHz": 2.6, "highest_NQR_line_MHz": 0.729}, "Cl1": {"Vzz_1e21_V_per_m2": 11.2, "asymmetry": 0.13, "isotope": "35Cl", "quadrupole_coupling_size_MHz": 22.2, "highest_NQR_line_MHz": 11.1}, "Cl2": {"Vzz_1e21_V_per_m2": 10.3, "asymmetry": 0.42, "isotope": "35Cl", "quadrupole_coupling_size_MHz": 20.4, "highest_NQR_line_MHz": 10.5}}}, "structure": {"cell": {"a": 11.74, "c": 29.871}, "sites": [["Bi", "12c", 0, 0, 0.1711], ["Bi", "18e", 0.1606, 0, 0.25], ["Al", "18e", 0.5258, 0, 0.25], ["Cl", "36f", 0.0037, 0.4235, 0.1912], ["Cl", "36f", 0.0527, 0.216, 0.4103]], "relaxed_in": "r²SCAN+rVV10", "starting_structure": "a measured one from the Crystallography Open Database"}, "ground_state": {"method": "r²SCAN+rVV10", "program": "dft", "energy_above_hull_meV_per_atom": 16, "magnetic_order": "none"}, "notes_on_the_results": {"notes": ["By Löwdin's projections, Bi1's p orbital along the axis of Vzz holds 0.89 electrons, and the two across it 0.82 each on average; Bi2's p orbital along the axis of Vzz holds 1.00 electrons, and the two across it 0.85 each on average. These counts move charge from anions to cations, so they compare only between sites with like neighbours, and to about 0.03 electron. In our tests an imbalance of under 0.2 electron followed the gradient poorly.", "The remaining notes are on the crystal's structure and ground state.", "The ground state's band edges weren't searched for again with spin–orbit coupling, so its gap with that may be too wide."]}, "run_times": {"this_property": ["r²SCAN+rVV10 single point with electric field gradients (40 atoms, 50 k-points, 800 eV cutoff): 47 s on 16 vCPUs (AMD EPYC).", "r²SCAN+rVV10 single point (40 atoms, 50 k-points): 43 s on 16 vCPUs (AMD EPYC).", "Together these used 24 vCPU-minutes."]}}